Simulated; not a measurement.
{"formula": "BaHI3O9", "space_group": "P2_1/c", "property": "band gap", "method": {"name": "HSE06, without phonons or spin–orbit coupling, but for the values that name the coupling", "program": "dft", "known_error": "In our tests on crystals other than halides to which it gave 4 to 6 eV, HSE06 missed 14 measured band gaps by 0.4 eV on average, nearly always too narrow, and 28 edges of absorption by as much, either way."}, "notes": ["HSE06's band edges were sought on its k-mesh, at points where the ground state's bands lie at or near their edges, and where its own levels pointed to a narrower gap. So a place that symmetry doesn't fix is usually taken from those bands, and is only rough.", "The change that spin–orbit coupling makes to the gap is from HSE06 made self-consistent with it.", "HSE06's band edges weren't searched for again with the coupling, so its gap with that may really be narrower.", "Coordinates of k are in the reciprocal axes of the conventional cell."], "caution": "The crystal's structure or ground state is in some doubt; see the notes after the results.", "values": {"band_gap_eV": 4.74, "gap_type": "indirect", "valence_top_at": "zone-boundary point k = (0.5, 0, 0)", "conduction_bottom_at": "near k = (0.16, 0, 0.11)", "least_direct_gap_eV": 4.82, "least_direct_gap_at": "near k = (0.22, 0, 0.11)", "band_gap_with_spin_orbit_eV": 4.63, "least_direct_gap_with_spin_orbit_eV": 4.73}, "structure": {"cell": {"a": 7.793, "b": 8.038, "c": 13.849, "beta": 92.76}, "sites": [["Ba", "4e", 0.1513, 0.2041, 0.001], ["H", "4e", 0.2817, 0.6635, 0.6759], ["I", "4e", 0.0299, 0.5095, 0.2318], ["I", "4e", 0.3219, 0.6696, 0.9667], ["I", "4e", 0.4335, 0.2054, 0.2715], ["O", "4e", 0.0071, 0.1889, 0.6701], ["O", "4e", 0.0527, 0.5469, 0.6526], ["O", "4e", 0.1623, 0.1031, 0.3287], ["O", "4e", 0.1804, 0.5526, 0.0415], ["O", "4e", 0.2329, 0.6277, 0.4874], ["O", "4e", 0.3375, 0.7019, 0.7367], ["O", "4e", 0.3378, 0.1005, 0.8045], ["O", "4e", 0.4031, 0.2152, 0.1421], ["O", "4e", 0.485, 0.1758, 0.4524]], "relaxed_in": "r²SCAN", "starting_structure": "a measured one from the Crystallography Open Database"}, "ground_state": {"method": "r²SCAN", "program": "dft", "energy_above_hull_meV_per_atom": 0, "band_gap_eV": 3.88, "band_gap_with_spin_orbit_eV": 3.77, "magnetic_order": "none"}, "notes_on_the_results": {"notes": ["At their nearest, the two edges' k-points lie 0.28 Å⁻¹ apart.", "The remaining notes are on the crystal's structure and ground state.", "The ground state's band edges weren't searched for again with spin–orbit coupling, so its gap with that may be too wide."]}, "run_times": {"this_property": ["HSE06 single point with band energies (56 atoms, 8 k-points, bands at 6 k-points): 2.1 min on 32 vCPUs (Intel Xeon).", "HSE06 single point with band energies (56 atoms, 4 k-points, bands at 3 k-points): 1.7 min on 16 vCPUs (Intel Xeon).", "HSE06+SOC single point with band energies (56 atoms, 4 k-points, bands at 3 k-points): 5.0 min on 32 vCPUs (Intel Xeon).", "Together these used 4.3 vCPU-hours."]}}